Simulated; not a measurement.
{"formula": "C7H8FNO2S", "space_group": "P2_1/c", "property": "effective masses", "method": {"name": "r²SCAN+rVV10 without spin–orbit coupling or phonons, as the bare bands' conductivity masses, averaged over each edge's carriers at 300 K", "program": "The DFT code and BoltzTraP2 26.3.1"}, "notes": ["A carrier's mass is the harmonic mean over directions.", "The distance to the next band is the least at one k-point, among the states within 0.1 eV of the edge.", "A density-of-states mass gives the effective density of states at 300 K, and can lie under the conductivity mass where a band isn't parabolic.", "Values are capped at 50 mₑ. A heavier mass is only rough, and the interpolation's noise can make it far too light.", "Coordinates of k are in the reciprocal axes of the conventional cell.", "The remaining notes are on the crystal's structure and ground state.", "In a crystal of molecules, the gap in r²SCAN+rVV10 was typically 35 to 45% narrower than by G₀W₀ in our tests."], "caution": "Some of these results are doubtful; see the notes after them.", "structure": {"cell": {"a": 16.285, "b": 4.982, "c": 9.811, "beta": 99.96}, "sites": [["C", "4e", 0.0797, -0.0001, 0.4065], ["C", "4e", 0.2791, 0.5435, 0.8719], ["C", "4e", 0.2999, 0.6901, -0.006], ["C", "4e", 0.3283, 0.1727, 0.3456], ["C", "4e", 0.3699, 0.6203, 0.09], ["C", "4e", 0.3973, 0.2474, 0.4415], ["C", "4e", 0.4161, 0.0999, 0.5623], ["H", "4e", 0.0254, 0.1305, 0.4011], ["H", "4e", 0.0621, 0.7113, 0.9058], ["H", "4e", 0.1254, 0.0482, 0.4981], ["H", "4e", 0.1936, 0.686, 0.2683], ["H", "4e", 0.2614, 0.6419, 0.5145], ["H", "4e", 0.3118, 0.2815, 0.2492], ["H", "4e", 0.3877, 0.7325, 0.1851], ["H", "4e", 0.4361, 0.0851, 0.9226], ["O", "4e", 0.0676, 0.5314, 0.6381], ["O", "4e", 0.1479, 0.1547, 0.7613], ["N", "4e", 0.2088, 0.6147, 0.7705], ["S", "4e", 0.1229, 0.0668, 0.258], ["F", "4e", 0.4822, 0.176, 0.6576]], "relaxed_in": "r²SCAN+rVV10", "starting_structure": "a measured one from the Crystallography Open Database"}, "values": {"electron_mass_mₑ": 2.2, "electron_masses_by_direction_mₑ": {"along b": 1.1, "along c": 2.0, "normal to the bc plane": "over 50"}, "electron_density_of_states_mass_mₑ": 2.6, "effective_density_of_conduction_states_at_300_K_per_cm3": 1e+20, "conduction_bottom_at": "zone-boundary point k = (0.5, 0, 0)", "distance_to_the_next_conduction_band_eV": 0.04, "hole_mass_mₑ": 8.7, "hole_masses_by_direction_mₑ": {"at 7° from [10−1]": 6.3, "at 21° from the normal to the ab plane": 8.0, "along b": 17}, "hole_density_of_states_mass_mₑ": 5.5, "effective_density_of_valence_states_at_300_K_per_cm3": 3.3e+20, "valence_top_at": "Γ", "distance_to_the_next_valence_band_eV": 0.0}, "ground_state": {"method": "r²SCAN+rVV10", "program": "dft", "energy_above_hull_meV_per_atom": 271, "magnetic_order": "none"}, "notes_on_the_results": {"notes": ["The conduction band comes within 0.02 eV of its bottom at Γ too.", "Electrons, whose edge lies at the zone-boundary point k = (0.5, 0, 0): 1.15 mₑ along b, 2.03 along c and over 1100 normal to the bc plane, with a harmonic mean of 2.20. Their band comes within 0.02 eV of that edge at Γ, where the gap counts as direct. Their density-of-states mass, with all bands and valleys, is 2.57 mₑ. At the edge's own wavevector, the next band lies 0.08 eV higher. Among the states within 0.1 eV of the edge, that vertical distance falls to about 0.04 eV.", "The remaining notes are on the crystal's structure and ground state.", "Its volume ends 10% smaller than in the measured structure from which it began. The calculation leaves out thermal and zero-point expansion."], "on_the_method": {"known_error": "We have no test on crystals of molecules or on bands as narrow as its holes', whose masses depend strongly on the functional, and whose real carriers often hop as small polarons."}}, "run_times": {"this_property": ["r²SCAN+rVV10 single point with band energies, 5 runs (80 atoms, 12 k-points): from 21 s (bands at 28 k-points) to 75 s (bands at 132 k-points) on 16 vCPUs (Intel Xeon), summing to 4.3 min.", "BoltzTraP2, band interpolation and Boltzmann transport (80 atoms, 8 bands, 314 irreducible k-points): 4 s on 4 vCPUs (AMD EPYC).", "Together these used 69 vCPU-minutes."]}}